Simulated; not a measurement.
{"fragment": "CHCHCHCC", "formula": "C5H3", "face": "RuAl(100)", "about": "Part of a network of reactions for the thermal atomic layer deposition of RuAl on itself. The slab was cut from the crystal at rev-vdW-DF2's lattice (a = 2.993 Å), and is 8.8 Å thick, with its lowest 57% of atoms held and Al outermost. In rev-vdW-DF2 it had the lowest surface energy of 8 endings of 5 low-index faces that aren't polar, each in its smallest cell, at chemical potentials midway between those of the film's equilibria with its two neighbouring solids. In rev-vdW-DF2's tests of this slab with Cl, CO and an adatom, a finer k-mesh than the energies' moved an energy of adsorption by up to 0.02 eV (0.9%), a wider cell (where the site was the same) by 0.02 eV (0.9%), and more held layers by 0.02 eV (1.2%), where the percentages are of those energies' mean size.", "method": "Plane-wave PAW DFT. rev-vdW-DF2 made the structures and vibrations, from starts that learned potentials proposed, and r²SCAN+rVV10, optB88-vdW and RPBE are single points on those structures. optB88-vdW is close kin to rev-vdW-DF2, so their agreement shows little, and RPBE has no dispersion, so it binds large fragments too weakly. A star marks what is adsorbed. Each fragment is alone in its cell on a clean face, where a film that grows is crowded and rough. Energies are electronic, with no zero-point energy unless they say so. The slab is Al48Ru36, with its lowest 48 atoms held, in a cell of 1.07 nm² by 25 Å, with a dipole correction. Its k-mesh is 2×2 shifted for structures and 3×3 for energies, which are extrapolated from a Gaussian smearing of 0.2 eV. Each energy had a search for lower electronic states. rev-vdW-DF2's also tested for a magnet, and the other methods have spin only where it found one. Free molecules and solids were relaxed in rev-vdW-DF2 too, in cells and meshes of their own, and each method has one cutoff for them and the slab. Atoms count as bonded within 1.22 times the sum of their covalent radii plus 0.1 Å, and hollows of different stacking aren't told apart. Wavenumbers are with the slab held still, so by the reduced mass the stretch of a bond to one of its atoms is too low, by up to about half where that atom is much the lighter.", "search": "The learned potential PET-MAD relaxed 112 starts, which were made by docking it at random sites. It then tried 96 changes to the lowest. Another learned potential relaxed 144 more starts. DFT relaxed 5 of the proposed structures.", "known_errors": ["Against 9 binding energies of H, O and small molecules on Ru, Rh and Ir, derived from measurements, the mean absolute error was 0.33 eV (29% of the mean size) in rev-vdW-DF2, 0.49 (43%) in r²SCAN+rVV10, 0.33 (29%) in optB88-vdW and 0.29 (25%) in RPBE. In rev-vdW-DF2, all of them were too strong. RPBE's error is mostly that of NH₃ and two alkanes, which it binds too weakly or not at all. In rev-vdW-DF2, 7 differences between them of over 0.2 eV (0.61 on average) were 25% off, and 100% had the right sign. So rev-vdW-DF2 missed our pass mark (0.2 eV and 25%, with differences under 50% off and 85% right in sign). Trends between faces are barely tested. No measured case had a halogen, a precursor or a large ligand, or was on Mo or a compound.", "A random 75 early fragments were searched again, about three times as hard and from another seed. In rev-vdW-DF2 that found a state over 0.1 eV lower (3% of a mean formation energy) in 6 of them, by at most 0.8 eV. The larger ones among them had had about 50 to 65 starts on PET-MAD, where later ones have 112."], "first_starts_that_became_something_else_on_PET-MAD": {"cyclo[CCCHCHCH]*": 4, "cyclo[CCCH(CH)CH]*": 2}, "formation_energy_eV": {"reaction": "5 CH4(g) → CHCHCHCC* + 8.5 H2(g)", "rev-vdW-DF2": 6.85, "r²SCAN+rVV10": 7.9, "optB88-vdW": 6.68, "RPBE": 8.19, "range": "1.51 eV, 20% of their mean size (1.22 eV without RPBE)", "signs": "agree"}, "in_rev-vdW-DF2": {"bonded": "C to 2 Al and 1 Ru; C to 2 Al (×2); C to 1 Al", "bonds_to_the_slab_Å": {"C1–Al(s)": [2.0, 2.01], "C1–Ru(s)": [2.41], "C2–Al(s)": [1.99, 2.32], "C3–Al(s)": [2.17], "C7–Al(s)": [2.07, 2.27]}, "own_bonds_Å": {"C1–C2": 1.42, "C2–C3": 1.45, "C3–H4": 1.1, "C3–C5": 1.44, "C5–H6": 1.1, "C5–C7": 1.41, "C7–H8": 1.11}, "bader_charge_e": -3.49, "bader_charges_e": {"C1": -1.36, "C2": -0.73, "C3": -0.39, "H4": 0.01, "C5": -0.05, "H6": 0.01, "C7": -0.98, "H8": -0.01}, "work_function_eV": {"clean": 3.36, "with_it": 3.88}, "d_band_centre_of_the_bonded_atoms_when_clean_eV": -1.24, "largest_move_of_a_slab_atom_Å": 0.26, "wavenumbers_cm-1": "176 191 262 297 356 371 402 457 521 579 698 736 797 931 938 1070 1177 1206 1271 1344 1414 2902 2967 2985", "poses_and_their_eV_above_it_on_the_structures_mesh": [["C to 2 Al and 1 Ru; C to 2 Al (×2); C to 1 Al", 0.0], ["C to 2 Al and 1 Ru; C to 2 Al; C to 1 Al (×2)", 0.25], ["C to 2 Al; C to 1 Al (×3)", 0.35]], "structure_Å": "C1 0.00 0.00 1.08; C2 1.04 -0.90 1.41; C3 2.27 -0.54 2.10; H4 2.21 0.37 2.72; C5 3.37 -1.41 2.40; H6 3.99 -1.01 3.22; C7 3.86 -2.58 1.78; H8 4.70 -3.00 2.36; Ru(s) 0.48 -0.27 -1.27; Al(s) 0.03 1.81 0.20; Al(s) -1.64 -0.65 0.12; Al(s) 2.60 0.18 0.07; Al(s) 0.85 -2.40 0.12; Al(s) 4.95 -1.57 0.07; Al(s) 3.36 -3.82 0.20"}, "run_times": ["a search for a fragment's poses with the learned potential PET-MAD (92 atoms): 1,155 s on 16 vCPUs (AMD EPYC).", "relaxations with a learned potential, and not DFT (92 atoms): 30 s on one shared H100.", "rev-vdW-DF2 relaxation of a slab, 6 runs (84 to 92 atoms): 28 to 174 s each on 16 vCPUs (AMD EPYC, Intel Xeon).", "rev-vdW-DF2 single point on a slab, with a search for lower electronic states, 3 runs (84 to 92 atoms): 19 to 341 s each on 16 vCPUs (AMD EPYC).", "r²SCAN+rVV10 single point on a slab, with a search for lower electronic states, 2 runs (84 to 92 atoms): 89 to 112 s each on 16 vCPUs (AMD EPYC).", "optB88-vdW single point on a slab, with a search for lower electronic states, 2 runs (84 to 92 atoms): 42 to 62 s each on 16 vCPUs (AMD EPYC).", "RPBE single point on a slab, with a search for lower electronic states, 2 runs (84 to 92 atoms): 21 to 41 s each on 16 vCPUs (AMD EPYC).", "rev-vdW-DF2 force constants of an adsorbate by finite differences in the DFT code, 2 runs (92 atoms): 321 to 385 s each on 16 vCPUs (AMD EPYC)."]}